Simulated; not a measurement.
{"formula": "Ca2GeO4", "space_group": "I4/mmm", "property": "point defect", "of": {"defect": "Tm on Ca's site"}, "method": {"name": "r²SCAN supercell at one k-point, searched from several starting structures in PBEsol, corrected for its size, and set against HSE06's band edges, with the 4f electrons of Tm held in the core, as many as Tm³⁺ has", "program": "VASP 6.6.1, with our DFT code for the band edges and the permittivity, and pydefect 0.10.1 for the correction", "known_error": "This sort of defect wasn't checked systematically, but donors' levels deeper than 0.1 eV were 0.4 eV from measured ones on average, and anion vacancies' 0.6 eV; any level at which the 4f shell of Tm gains or loses an electron is missing, and so is any charge that needs one; formation energies were 0.5 eV off for Schottky and Frenkel pairs, nearly all in halides, and a like calculation of neutral oxygen vacancies was 0.8 eV off."}, "notes": ["Charges from +1 to −1 were calculated, in a supercell of 63 atoms whose images lie 9.8 Å apart. There, at one mean-value k-point, away from Γ, VASP relaxed ten defect structures with PBEsol, and then, with r²SCAN, the best at each charge that the defect held. A relaxation stops, often at its first step in the second functional, once it is predicted to gain under 4 meV more in the first or 8 meV in the second, and that gain is counted. One that runs out of steps may have up to 50 meV left. The size correction (after Kumagai and Oba) uses a static permittivity of 12 to 25 by axis.", "Only the nearest neighbours are listed, so longer bonds may be left out.", "The remaining notes are on the crystal's structure and ground state.", "A real form can lie above another if it is made at high pressure or temperature. DFT can also misrank two forms, as r²SCAN puts rutile above anatase, and hcp Co above bcc.", "The gap in r²SCAN is typically 20 to 30% too narrow, by our tests."], "caution": "Some of these results are doubtful; see the notes after them.", "values": {"stable_charges": null, "transition_levels": null, "formation_energy_with_fermi_level_at_valence_band_top_eV": null, "formation_energy_with_fermi_level_in_mid_gap_eV": null}, "structure": {"cell": {"a": 3.73, "c": 11.706}, "sites": [["Ca", "4e", 0, 0, 0.3543], ["Ge", "2a", 0, 0, 0], ["O", "4c", 0, 0.5, 0], ["O", "4e", 0, 0, 0.1614]], "relaxed_in": "r²SCAN", "starting_structure": "a calculated one from the Materials Project"}, "ground_state": {"method": "r²SCAN", "program": "our DFT code", "energy_above_hull_meV_per_atom": 99, "magnetic_order": "none"}, "notes_on_the_results": {"notes": ["The band edges are HSE06's, by our DFT code, 5.1 eV apart. Aligned by the mean electrostatic potential, HSE06's valence-band top lies 0.77 eV below r²SCAN's, and its conduction-band bottom 0.31 eV above r²SCAN's, whose gap is 4.01 eV with the supercell's settings. Unless it is said below, a deep level stays put while those edges move, so its depth changes by that edge's shift.", "The defect's levels aren't settled, since at a charge of −1 the whole cell rearranged. Started from the same rearrangement, the perfect supercell gains nothing that matters in PBEsol, so the rearrangement is the defect's own, and reaches too far for this cell.", "The study goes on without counting those runs of the defect, so none of the numbers below is settled. As the Fermi level rises through the gap, the defect's charge goes from +1 to 0. (+1/0) lies 5.05 eV above the valence-band top and 0.03 eV below the conduction-band bottom. At a charge of 0 the electron has a wide orbital made of the band's own states, so that electron's energy is counted from the conduction-band bottom, and moves with it from r²SCAN to HSE06. But one of the defect's orbitals is on the border between those that move with their band edge and those that don't, which leaves its donor level (between 0.03 and 0.35 eV below the conduction-band bottom), its acceptor level (between 4.73 and 5.08 eV above the valence-band top) and its deepest level (between 0.03 and 0.35 eV from the nearer band edge) unsettled.", "At a charge of +1, it has 9 O at 2.16 to 2.57 Å, where Ca had 9 O at 2.26 to 2.64 Å. At a charge of 0, with one unpaired electron, it has 9 O at 2.13 to 2.60 Å, where Ca had 9 O at 2.26 to 2.64 Å.", "Formation energy, not settled: 0.36 eV with the Fermi level in mid-gap (−2.18 eV at the valence-band top and 2.87 eV at the conduction-band bottom), under the conditions of growth that favour the defect most, with chemical potentials, counted from the elements at 0 K, of −5.27 eV for Tm and −3.18 eV for Ca, in equilibrium with elemental Ge, solid CaO from the Materials Project, solid Ca₅Ge₃O₁₁ from the Materials Project and solid Ca₃Tm₂Ge₃O₁₂ from the Materials Project. Where the energy is below zero, the defect would form until it had moved the Fermi level. These energies put the crystal 66 meV per atom above its competing phases of other formulas, so it is taken as level with them, which narrows the chemical potentials' range or fixes them.", "At a charge of −1 at least one starting structure didn't settle, or rearranged the whole cell, and is left out. The 4f electrons of Tm are held in the core, so any band edge, level or trapping that they would bring is left out. At a charge of −1 the extra electrons spread widely from each of the search's usual starting structures that settled in PBEsol, whose conduction band lies too low. So four distorted starting structures were relaxed again at a k-point where that band lies 0.73 eV higher. The lowest structure that kept those electrons localised is the best at that charge back at the usual k-point, but its distortion reaches too far for this cell. A DX centre isn't ruled out.", "These further numbers aren't settled. A state at a charge of −1 isn't counted, since the whole cell rearranged. If it is counted, then by r²SCAN's own states, at +1, 0 and −1, (+1/−1) lies 0.19 eV below the conduction-band bottom.", "The remaining notes are on the crystal's structure and ground state.", "The crystal lies 99 meV per atom above another structure of this formula, a measured one (COD 2104154) in space group Pnma."]}, "run_times": {"this_property": ["Our DFT code, r²SCAN single point (7 atoms, 100 k-points): 5 s on 4 vCPUs (AMD EPYC).", "Our DFT code, HSE06 single point with band energies (7 atoms, 75 k-points, bands at 3 k-points): 16 s on 16 vCPUs (AMD EPYC).", "Our DFT code, r²SCAN single point with band energies (7 atoms, 243 k-points, bands at 4 k-points): 4 s on 4 vCPUs (AMD EPYC).", "Our DFT code, r²SCAN DFPT Γ-point phonons, permittivity and Born charges with their ground state (7 atoms, 100 k-points, further k-points of its own for the field's response): 20 s on 4 vCPUs (AMD EPYC).", "pydefect, finite-size charge corrections, 13 runs: 2 to 3 s each on 4 vCPUs (AMD EPYC), summing to 35 s.", "Its runs, timed or not, include those on the perfect crystal, and any on an element, but not those behind its hull of competing phases."]}}